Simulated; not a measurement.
{"formula": "La8Zn2Si", "space_group": "C2/m", "property": "electric field gradients and quadrupole couplings", "method": {"name": "r²SCAN", "program": "dft", "known_error": "In our tests on 74 crystals, 83 quadrupole couplings of various elements lay typically 10% from the measured ones, and within 25% four times in five, though small ones can be far off."}, "notes": ["The gradients are for atoms at rest. Vzz is the tensor's principal value of largest size. A coupling is the size of eQVzz/h, for the isotope's tabulated quadrupole moment Q (Stone, IAEA, INDC(NDS)-0833, 2021). A site's number counts its element's sites in the structure's order."], "caution": "Some of these results are doubtful; see the notes after them.", "structure": {"cell": {"a": 19.139, "b": 5.218, "c": 7.293, "beta": 112.1}, "sites": [["La", "4i", 0.0881, 0, 0.4603], ["La", "4i", 0.1681, 0, 0.9947], ["La", "4i", 0.3002, 0, 0.6685], ["La", "4i", 0.4853, 0, 0.2208], ["Zn", "4i", 0.332, 0, 0.2874], ["Si", "2a", 0, 0, 0]], "relaxed_in": "r²SCAN", "starting_structure": "a calculated one from the Alexandria database"}, "values": {"sites": {"La1": {"Vzz_1e21_V_per_m2": -5.46, "asymmetry": 0.02, "Vzz_axis": "towards a neighbouring Si", "isotope": "139La", "quadrupole_coupling_size_MHz": 27.2, "highest_NQR_line_MHz": 5.83}, "La2": {"Vzz_1e21_V_per_m2": -11.7, "asymmetry": 0.02, "Vzz_axis": "along a (towards a neighbouring Si)", "isotope": "139La", "quadrupole_coupling_size_MHz": 58.1, "highest_NQR_line_MHz": 12.4}, "La3": {"Vzz_1e21_V_per_m2": -9.93, "asymmetry": 0.56, "Vzz_axis": "at 33° to its shortest bond (to Zn)", "isotope": "139La", "quadrupole_coupling_size_MHz": 49.5, "highest_NQR_line_MHz": 10.3}, "La4": {"Vzz_1e21_V_per_m2": -7.67, "asymmetry": 0.69, "Vzz_axis": "at 61° to its shortest bond (to Si)", "isotope": "139La", "quadrupole_coupling_size_MHz": 38.2, "highest_NQR_line_MHz": 7.78}, "Zn": {"Vzz_1e21_V_per_m2": -2.3, "asymmetry": 0.69, "isotope": "67Zn", "quadrupole_coupling_size_MHz": 6.77, "highest_NQR_line_MHz": 1.88}, "Si": {"Vzz_1e21_V_per_m2": 2.48, "asymmetry": 0.51}}}, "ground_state": {"method": "r²SCAN", "program": "dft", "energy_above_hull_meV_per_atom": 50, "magnetic_order": "none"}, "notes_on_the_results": {"notes": ["At Zn and Si, a coarser mesh of k-points may change the gradient by up to a quarter, or by 0.04 × 10²¹ V/m² where it is small."]}, "run_times": {"this_property": ["r²SCAN single point with electric field gradients, 2 runs (11 atoms): 21 s (315 k-points) and 25 s (560 k-points) on 16 vCPUs (AMD EPYC)."]}}